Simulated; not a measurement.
{"series": "On the (111) face of a fluorite difluoride, Sn(acac)₂ hands one acac to a metal atom, and leaves with one of the surface's halogen atoms", "what_changes": "the compound", "about": "These values are gathered from the members' own records, and the series may have further members that aren't given here. A pair of members is compared in the methods that have both. The methods disagree on it if two put it in opposite orders, each by more than any stated margin, and it's otherwise too close to tell if one is within that margin. Signs are counted likewise. A percentage is null where the mean size is within the margin. Agreement between methods doesn't show that they're right.", "quantities": [{"quantity": "the adsorption energy, in eV", "methods_and_checks": ["A model of a step in thermal atomic layer etching. Materials and reagents are varied systematically, so this pair needn't be a known or workable etch. A star marks what is bound to the surface. Each gas is the one written molecule, though some would condense or form dimers, as those of Al and Ga do strongly. Plane-wave PAW DFT on slabs in the DFT code, with no zero-point terms. A learned potential proposed the structures, r²SCAN+rVV10 converged them, and any other method is a single point on those. This sort missed our check against the temperatures at which chlorosilanes begin to exchange Cl for F on fluoride powders, which tests only an order. Over 14 cases, the path's highest point over the free reagent in r²SCAN+rVV10 put 16 of 22 like pairs (73%) in the measured order, where the mark was 75% and chance gives 50%. No other reagent or sort of surface was tested. Si(CH₃)₄, which doesn't react, lay above SiCl₄ on 5 of the 5 fluorides that have both values, where the mark was 5 of 6. No single step's measured barrier was found. RPBE has no dispersion term, so can put a state that dispersion binds, as it does a large adsorbed molecule, far too high. The methods' agreement is therefore also counted without it. A search with twice the effort and another seed led DFT to a highest saddle or a product over 0.1 eV lower in 8 of 28 repeated cases (by up to 1.19 eV), and to another sort of outcome in 3. On bare oxides alone, it found a lower one in 4 of 7. "], "members": [{"member": "BaF₂", "note": "F* + Sn(acac)₂ → acac* + SnF(acac). acac is acetylacetonate. The gas is bound as an adduct, by its Sn to the surface's F.", "r²SCAN+rVV10": -1.3, "HSE06-D3(BJ)": -1.45, "rev-vdW-DF2": -1.04, "RPBE": 0.35, "ωB97M-V": -1.28}, {"member": "CaF₂", "note": "F* + Sn(acac)₂ → acac* + SnF(acac). acac is acetylacetonate. The gas is bound as an adduct, by its Sn to the surface's F. Its own record lists a doubt.", "r²SCAN+rVV10": -1.14, "HSE06-D3(BJ)": -1.25, "rev-vdW-DF2": -0.84, "RPBE": 0.69, "ωB97M-V": -1.09}, {"member": "SrF₂", "note": "F* + Sn(acac)₂ → acac* + SnF(acac). acac is acetylacetonate. The gas is bound as an adduct, by its Sn to the surface's F.", "r²SCAN+rVV10": -1.25, "HSE06-D3(BJ)": -1.37, "rev-vdW-DF2": -0.95, "RPBE": 0.55, "ωB97M-V": -1.21}], "agreement": {"margin": 0.03, "all methods but RPBE": {"on_each_member's_sign": {"agree": 3, "disagree": 0}, "on_each_pair's_order": {"agree": 3, "disagree": 0}}, "all methods": {"on_each_member's_sign": {"agree": 0, "disagree": 3}, "on_each_pair's_order": {"agree": 3, "disagree": 0}}, "HSE06-D3(BJ) against r²SCAN+rVV10": {"on_each_member's_sign": {"agree": 3, "disagree": 0}, "on_each_pair's_order": {"agree": 3, "disagree": 0}, "mean_difference": -0.127, "mean_absolute_difference_as_percent_of_the_mean_size": 10.3, "mean_absolute_difference_in_changes_between_members_as_percent_of_their_mean_size": 25.0}, "rev-vdW-DF2 against r²SCAN+rVV10": {"on_each_member's_sign": {"agree": 3, "disagree": 0}, "on_each_pair's_order": {"agree": 3, "disagree": 0}, "mean_difference": 0.287, "mean_absolute_difference_as_percent_of_the_mean_size": 23.3, "mean_absolute_difference_in_changes_between_members_as_percent_of_their_mean_size": 25.0}, "ωB97M-V against r²SCAN+rVV10": {"on_each_member's_sign": {"agree": 3, "disagree": 0}, "on_each_pair's_order": {"agree": 3, "disagree": 0}, "mean_difference": 0.0367, "mean_absolute_difference_as_percent_of_the_mean_size": 3.0, "mean_absolute_difference_in_changes_between_members_as_percent_of_their_mean_size": 18.7}, "RPBE against r²SCAN+rVV10": {"on_each_member's_sign": {"agree": 0, "disagree": 3}, "on_each_pair's_order": {"agree": 3, "disagree": 0}, "mean_difference": 1.76, "mean_absolute_difference_as_percent_of_the_mean_size": 143.1, "mean_absolute_difference_in_changes_between_members_as_percent_of_their_mean_size": 112.5}}}, {"quantity": "the reaction energy, in eV", "methods_and_checks": ["A model of a step in thermal atomic layer etching. Materials and reagents are varied systematically, so this pair needn't be a known or workable etch. A star marks what is bound to the surface. Each gas is the one written molecule, though some would condense or form dimers, as those of Al and Ga do strongly. Plane-wave PAW DFT on slabs in the DFT code, with no zero-point terms. A learned potential proposed the structures, r²SCAN+rVV10 converged them, and any other method is a single point on those. This sort missed our check against the temperatures at which chlorosilanes begin to exchange Cl for F on fluoride powders, which tests only an order. Over 14 cases, the path's highest point over the free reagent in r²SCAN+rVV10 put 16 of 22 like pairs (73%) in the measured order, where the mark was 75% and chance gives 50%. No other reagent or sort of surface was tested. Si(CH₃)₄, which doesn't react, lay above SiCl₄ on 5 of the 5 fluorides that have both values, where the mark was 5 of 6. No single step's measured barrier was found. RPBE has no dispersion term, so can put a state that dispersion binds, as it does a large adsorbed molecule, far too high. The methods' agreement is therefore also counted without it. A search with twice the effort and another seed led DFT to a highest saddle or a product over 0.1 eV lower in 8 of 28 repeated cases (by up to 1.19 eV), and to another sort of outcome in 3. On bare oxides alone, it found a lower one in 4 of 7. "], "members": [{"member": "BaF₂", "note": "F* + Sn(acac)₂ → acac* + SnF(acac). acac is acetylacetonate.", "r²SCAN+rVV10": 0.03, "HSE06-D3(BJ)": -0.04, "rev-vdW-DF2": 0.12, "RPBE": 0.47, "ωB97M-V": 0.01}, {"member": "CaF₂", "note": "F* + Sn(acac)₂ → acac* + SnF(acac). acac is acetylacetonate. Its own record lists a doubt.", "r²SCAN+rVV10": 0.27, "HSE06-D3(BJ)": 0.1, "rev-vdW-DF2": 0.3, "RPBE": 0.47, "ωB97M-V": 0.29}, {"member": "SrF₂", "note": "F* + Sn(acac)₂ → acac* + SnF(acac). acac is acetylacetonate.", "r²SCAN+rVV10": 0.18, "HSE06-D3(BJ)": 0.1, "rev-vdW-DF2": 0.28, "RPBE": 0.63, "ωB97M-V": 0.18}], "agreement": {"margin": 0.03, "all methods but RPBE": {"on_each_member's_sign": {"agree": 2, "disagree": 1}, "on_each_pair's_order": {"agree": 2, "disagree": 0, "too_close_to_tell": 1}}, "all methods": {"on_each_member's_sign": {"agree": 2, "disagree": 1}, "on_each_pair's_order": {"agree": 1, "disagree": 1, "too_close_to_tell": 1}}, "HSE06-D3(BJ) against r²SCAN+rVV10": {"on_each_member's_sign": {"agree": 2, "disagree": 0, "too_close_to_tell": 1}, "on_each_pair's_order": {"agree": 2, "disagree": 0, "too_close_to_tell": 1}, "mean_difference": -0.107, "mean_absolute_difference_as_percent_of_the_mean_size": 66.7, "mean_absolute_difference_in_changes_between_members_as_percent_of_their_mean_size": 41.7}, "rev-vdW-DF2 against r²SCAN+rVV10": {"on_each_member's_sign": {"agree": 2, "disagree": 0, "too_close_to_tell": 1}, "on_each_pair's_order": {"agree": 2, "disagree": 0, "too_close_to_tell": 1}, "mean_difference": 0.0733, "mean_absolute_difference_as_percent_of_the_mean_size": 45.8, "mean_absolute_difference_in_changes_between_members_as_percent_of_their_mean_size": 29.2}, "ωB97M-V against r²SCAN+rVV10": {"on_each_member's_sign": {"agree": 2, "disagree": 0, "too_close_to_tell": 1}, "on_each_pair's_order": {"agree": 3, "disagree": 0}, "mean_difference": 0.0, "mean_absolute_difference_as_percent_of_the_mean_size": 8.3, "mean_absolute_difference_in_changes_between_members_as_percent_of_their_mean_size": 16.7}, "RPBE against r²SCAN+rVV10": {"on_each_member's_sign": {"agree": 2, "disagree": 0, "too_close_to_tell": 1}, "on_each_pair's_order": {"agree": 1, "disagree": 1, "too_close_to_tell": 1}, "mean_difference": 0.363, "mean_absolute_difference_as_percent_of_the_mean_size": 227.1, "mean_absolute_difference_in_changes_between_members_as_percent_of_their_mean_size": 104.2}}}]}